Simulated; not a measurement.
{"formula": "ScZr4Co5", "space_group": "P4/mmm", "property": "magnetic moments under pressure", "method": {"name": "r²SCAN, from cells of slightly less and more volume with the shape and atoms relaxed, at 0 K", "program": "dft", "known_error": "In our tests of r²SCAN on three strongly magnetic metals, the net moment's fall with pressure was within 12% of the measured one in two of them, but three times too small in YFe₂, and in 29 crystals whose d ln m/d ln V was 1 or more, another meta-GGA found no magnetic order in half, and typically differed by a factor of two in the rest."}, "notes": ["The remaining notes are on the crystal's structure and ground state.", "r²SCAN puts the magnetic metals Cr, Fe and Co too low in energy beside many of their compounds, so one that has been made can seem unstable, most of all where that element is among its competing phases.", "r²SCAN can give a metal moments that are too large, or that the real one lacks, and can choose the wrong order."], "values": {"log_moment_slope_with_log_volume": 1.62, "hydrostatic_bulk_modulus_GPa": 126}, "structure": {"cell": {"a": 3.199, "c": 15.999}, "sites": [["Sc", "1a", 0, 0, 0], ["Zr", "2g", 0, 0, 0.1976], ["Zr", "2g", 0, 0, 0.3995], ["Co", "1d", 0.5, 0.5, 0.5], ["Co", "2h", 0.5, 0.5, 0.1027], ["Co", "2h", 0.5, 0.5, 0.2998]], "relaxed_in": "r²SCAN", "starting_structure": "a calculated one from the Alexandria database"}, "ground_state": {"method": "r²SCAN", "program": "dft", "energy_above_hull_meV_per_atom": 4, "magnetic_order": "ferromagnetic"}, "notes_on_the_results": {"notes": ["With 2% less and more volume (steps of 0.02 in ln V), and the shape and atoms relaxed, in the same magnetic order, the pressure changes by +2.62 and −2.42 GPa, which is a bulk modulus of 126 GPa. Each 1% of volume changes a by 0.33% and c by 0.33%.", "The integral of the spin density's size, which is 1.03 μB per atom, changes by −3.31% when squeezed and by +3.17% when stretched, so d ln m/d ln V is 1.62. The net moment changes by +0.002 and +0.004 μB per formula unit."]}, "run_times": {"this_property": ["r²SCAN relaxation in a fixed cell, 5 runs (10 atoms, 512 k-points, spin-polarised): from 14 s (1 step) to 49 s (3 steps) on 16 vCPUs, summing to 2.9 min."]}}